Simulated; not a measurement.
{"formula": "CaCrRuP2", "space_group": "I-4m2", "property": "electric field gradients and quadrupole couplings", "method": {"name": "r²SCAN", "program": "dft", "known_error": "In our tests on 74 crystals, none a known magnet or with a U, 83 quadrupole couplings lay typically 10% from the measured ones, but small ones can be far off, and in four salts with nearly degenerate d orbitals Fe's Mössbauer splittings were mostly 1.6 to 3 times too large."}, "notes": ["The gradients are for atoms at rest. Vzz is the tensor's principal value of largest size. A coupling is the size of eQVzz/h, for the isotope's tabulated quadrupole moment Q (Stone, IAEA, INDC(NDS)-0833, 2021).", "The gradients are those of the magnetic state, whose order, uneven filling of the orbitals or slight distortion can give a site a gradient or an asymmetry that the structure's symmetry forbids. Where it makes a site's atoms differ, the largest is given. An NQR line leaves out the hyperfine field of that order, which would split it.", "The remaining notes are on the crystal's structure and ground state.", "r²SCAN puts the magnetic metals Cr, Fe and Co too low in energy beside many of their compounds, so one that has been made can seem unstable, most of all where that element is among its competing phases.", "r²SCAN can give a metal moments that are too large, or that the real one lacks, and can choose the wrong order."], "caution": "Some of these results are doubtful; see the notes after them.", "structure": {"cell": {"a": 3.989, "c": 10.044}, "sites": [["Ca", "2a", 0, 0, 0], ["Cr", "2c", 0, 0.5, 0.25], ["Ru", "2d", 0, 0.5, 0.75], ["P", "4e", 0, 0, 0.3736]], "relaxed_in": "r²SCAN", "starting_structure": "a calculated one from the Alexandria database"}, "values": {"sites": {"Ca": {"Vzz_1e21_V_per_m2": -1.76, "asymmetry": 0.0, "Vzz_axis": "along c", "isotope": "43Ca", "quadrupole_coupling_size_MHz": 1.74, "highest_NQR_line_MHz": 0.373}, "Cr": {"Vzz_1e21_V_per_m2": 1.82, "asymmetry": 0.0, "isotope": "53Cr", "quadrupole_coupling_size_MHz": 6.6, "highest_NQR_line_MHz": 3.3}, "Ru": {"Vzz_1e21_V_per_m2": 3.19, "asymmetry": 0.0, "isotope": "101Ru", "quadrupole_coupling_size_MHz": 35.5, "highest_NQR_line_MHz": 10.7}, "P": {"Vzz_1e21_V_per_m2": 5.71, "asymmetry": 0.47}}}, "ground_state": {"method": "r²SCAN", "program": "dft", "energy_above_hull_meV_per_atom": 9, "magnetic_order": "ferromagnetic"}, "notes_on_the_results": {"notes": ["At Cr, Ru and P, a coarser mesh of k-points may change the gradient by up to a quarter, or by 0.04 × 10²¹ V/m² where it is small."]}, "run_times": {"this_property": ["r²SCAN single point with electric field gradients (5 atoms, 5,400 k-points, spin-polarised): 48 s on 16 vCPUs (AMD EPYC).", "r²SCAN single point with electric field gradients (5 atoms, 2,304 k-points, spin-polarised): 56 s on 4 vCPUs (AMD EPYC).", "Together these used 17 vCPU-minutes."]}}